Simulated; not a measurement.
{"series": "The Sc adatom on ScSi (CrB type)", "what_changes": "the face", "about": "These values are gathered from the members' own records, and the series may have further members that aren't given here. A pair of members is compared in the methods that have both. The methods disagree on it if two put it in opposite orders, each by more than any stated margin, and it's otherwise too close to tell if one is within that margin. Signs are counted likewise. A percentage is null where the mean size is within the margin. Agreement between methods doesn't show that they're right.", "quantities": [{"quantity": "its migration barrier in the easiest direction, in eV", "methods_and_checks": ["Plane-wave DFT, on the structures of each member's meta-GGA, which began from a learned potential's search. PBEsol and RPBE are single points. A migration barrier is the highest saddle of the lowest route found on which the defect advances without end, over the lowest form that has the same atoms, which needn't lie on that route. The faces are bare and relaxed, and are ideal cuts unless a note says otherwise. A plane's energy here is the mean of an ideal cut's two sides, so a single face of another plane can be lower. This method missed its lab check. The main method differed from 11 measured barriers of a metal's own adatom, on faces of Al, Cu, Ir, Rh and W, by 22% on average (9 too high), and gave no value for 1 more. Our limit for passing is 20%. Vacancies, formation energies and compounds' faces are unchecked."], "members": [{"member": "(001)", "note": "Its cell has 60 sites. Some of its structures, but not all, have moments on the slab's held underside, and their magnetism lowers them by up to 0.04 eV in r²SCAN. So that much of its energies' differences may not be the defect's own. The search found other magnetic states, lower by up to 0.26 eV in r²SCAN. Their energies are used, but their structures weren't relaxed again. r²SCAN tends to overstate metals' magnetism.", "r²SCAN": 1.32, "PBEsol": 1.2, "RPBE": 1.24}, {"member": "(010)", "note": "Its cell has 64 sites. The search found other magnetic states, lower by up to 0.38 eV in r²SCAN, 0.11 eV in PBEsol and 0.18 eV in RPBE. Their energies are used, but their structures weren't relaxed again. r²SCAN tends to overstate metals' magnetism.", "r²SCAN": 0.26, "PBEsol": 0.28, "RPBE": 0.28}, {"member": "(110)"}]}, {"quantity": "its activation energy in the easiest direction, with its effective formation from the bulk at the exact composition, in eV", "methods_and_checks": ["Plane-wave DFT, on the structures of each member's meta-GGA, which began from a learned potential's search. PBEsol and RPBE are single points. A migration barrier is the highest saddle of the lowest route found on which the defect advances without end, over the lowest form that has the same atoms, which needn't lie on that route. The faces are bare and relaxed, and are ideal cuts unless a note says otherwise. A plane's energy here is the mean of an ideal cut's two sides, so a single face of another plane can be lower. This method missed its lab check. The main method differed from 11 measured barriers of a metal's own adatom, on faces of Al, Cu, Ir, Rh and W, by 22% on average (9 too high), and gave no value for 1 more. Our limit for passing is 20%. Vacancies, formation energies and compounds' faces are unchecked."], "members": [{"member": "(001)", "note": "Its cell has 60 sites. Some of its structures, but not all, have moments on the slab's held underside, and their magnetism lowers them by up to 0.04 eV in r²SCAN. So that much of its energies' differences may not be the defect's own. The search found other magnetic states, lower by up to 0.26 eV in r²SCAN. Their energies are used, but their structures weren't relaxed again. r²SCAN tends to overstate metals' magnetism.", "r²SCAN": 2.83, "PBEsol": 2.6, "RPBE": 2.64}, {"member": "(010)", "note": "Its cell has 64 sites. The search found other magnetic states, lower by up to 0.38 eV in r²SCAN, 0.11 eV in PBEsol and 0.18 eV in RPBE. Their energies are used, but their structures weren't relaxed again. r²SCAN tends to overstate metals' magnetism.", "r²SCAN": 3.0, "PBEsol": 3.15, "RPBE": 2.89}], "agreement": {"margin": 0.05, "all methods": {"on_each_member's_sign": {"agree": 2, "disagree": 0}, "on_each_pair's_order": {"agree": 1, "disagree": 0}}, "PBEsol against r²SCAN": {"on_each_member's_sign": {"agree": 2, "disagree": 0}, "on_each_pair's_order": {"agree": 1, "disagree": 0}, "mean_difference": -0.04, "mean_absolute_difference_as_percent_of_the_mean_size": 6.5, "mean_absolute_difference_in_changes_between_members_as_percent_of_their_mean_size": 223.5}, "RPBE against r²SCAN": {"on_each_member's_sign": {"agree": 2, "disagree": 0}, "on_each_pair's_order": {"agree": 1, "disagree": 0}, "mean_difference": -0.15, "mean_absolute_difference_as_percent_of_the_mean_size": 5.1, "mean_absolute_difference_in_changes_between_members_as_percent_of_their_mean_size": 47.1}}}]}